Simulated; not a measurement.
{"formula": "Hf3Ti3NiSb2", "space_group": "P-62m", "property": "electric field gradients and quadrupole couplings", "method": {"name": "r²SCAN", "program": "our DFT code", "known_error": "In our tests on 74 crystals, none a known magnet or with a U, 83 quadrupole couplings lay typically 10% from the measured ones, but small ones can be far off, and in four salts with nearly degenerate d orbitals Fe's Mössbauer splittings were mostly 1.6 to 3 times too large."}, "notes": ["The gradients are for atoms at rest. Vzz is the tensor's principal value of largest size. A coupling is the size of eQVzz/h, for the isotope's tabulated quadrupole moment Q (Stone, IAEA, INDC(NDS)-0833, 2021).", "Spin–orbit coupling is left out, which can move the gradients at and beside Hf and Sb. In our tests it moved some heavy elements' by next to nothing, and Bi's in Bi₂Se₃ by over half.", "The gradient at Ni is less sure than the known error says. In our repeats of gradients over 0.3 × 10²¹ V/m² that passed our other checks, our DFT code's and VASP's sizes differed by over a quarter at 17 of 48 sites of Ni and 12 of 44 of Ir, against 4% of all others."], "caution": "Some of these results are doubtful; see the notes after them.", "structure": {"cell": {"a": 7.348, "c": 3.655}, "sites": [["Hf", "3f", 0.3897, 0, 0], ["Ti", "3g", 0.7688, 0, 0.5], ["Ni", "1a", 0, 0, 0], ["Sb", "2d", "1/3", "2/3", 0.5]], "relaxed_in": "r²SCAN", "starting_structure": "a calculated one from the Open Quantum Materials Database"}, "values": {"sites": {"Hf": {"Vzz_1e21_V_per_m2": 13.8, "asymmetry": 0.9, "isotope": "177Hf", "quadrupole_coupling_size_MHz": 1126, "highest_NQR_line_MHz": 220}, "Ti": {"Vzz_1e21_V_per_m2": -1.15, "asymmetry": 0.76, "isotope": "49Ti", "quadrupole_coupling_size_MHz": 6.88, "highest_NQR_line_MHz": 1.38}, "Ni": {"Vzz_1e21_V_per_m2": 2.41, "asymmetry": 0.08, "isotope": "61Ni", "quadrupole_coupling_size_MHz": 9.43, "highest_NQR_line_MHz": 4.72}, "Sb": {"Vzz_1e21_V_per_m2": -1.69, "asymmetry": 0.16, "Vzz_axis": "along c", "isotope": "121Sb", "quadrupole_coupling_size_MHz": 22.2, "highest_NQR_line_MHz": 6.61}}}, "ground_state": {"method": "r²SCAN", "program": "our DFT code", "energy_above_hull_meV_per_atom": 0, "magnetic_order": "antiferromagnetic", "kind_of_order_is_decided_in_this_method": false}, "notes_on_the_results": {"notes": ["By Löwdin's projections, Sb's p orbital along the axis of Vzz holds 1.25 electrons, and the two across it 1.27 each on average. These counts move charge from anions to cations, so they compare only between sites with like neighbours, and to about 0.03 electron. In our tests an imbalance of under 0.2 electron followed the gradient poorly.", "At Hf, Ti and Ni, a coarser mesh of k-points may change the gradient by up to a quarter, or by 0.04 × 10²¹ V/m² where it is small.", "The gradients are those of the magnetic state, whose order, uneven filling of the orbitals or slight distortion can give a site a gradient or an asymmetry that the structure's symmetry forbids. Where it makes a site's atoms differ, the largest is given. Vzz runs from −1.15 to −1.07 at Ti. An NQR line leaves out the hyperfine field of that order, which would split it.", "Where the asymmetry is near 1, Vzz's sign and axis say little.", "The remaining notes are on the crystal's structure and ground state.", "The magnetic order is undecided, since the lowest states are too close to rank with confidence. Only some starts reach its moments, and DFT often gives such a metal moments that the real one lacks, so this one's may not be real."]}, "run_times": {"this_property": ["Our DFT code, r²SCAN single point with electric field gradients, 2 runs (18 atoms, spin-polarised): 93 s (245 k-points) and 3.6 min (576 k-points) on 16 vCPUs (AMD EPYC).", "Our DFT code, r²SCAN single point (18 atoms, 512 k-points, spin-polarised): 4.5 min on 16 vCPUs (AMD EPYC).", "Together these used 2.6 vCPU-hours."]}}